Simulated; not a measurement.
{"formula": "Cs2TlIrI6", "space_group": "Fm-3m", "property": "refractive index and optical absorption", "method": {"name": "r²SCAN+rVV10 by independent particles, moved to HSE06's gap, without excitons, local fields, phonons or spin–orbit coupling", "program": "dft", "known_error": "In our tests on 54 crystals with direct gaps over 1.2 eV, it missed the refractive index measured below the gap by 3% on average, while Abbe numbers were about a quarter too high, and absorption near the edge was often only half the measured."}, "notes": ["If p, d or f levels of Tl, Ir and I form a band edge, spin–orbit coupling mixes them, which can brighten a weak or forbidden transition, though not one that parity forbids.", "The onsets share the error of HSE06's gap. In our tests on nine compounds of Pd, Pt or Ir without moments, none an oxide, fluoride or chloride, HSE06 missed the measured gap by 0.3 eV on average, either way.", "In our tests on five halides of Tl or Pb, HSE06's gap with the coupling was 0.4 to 1.0 eV narrower than the measured one.", "Coordinates of k are in the reciprocal axes of the conventional cell.", "The remaining notes are on the crystal's structure and ground state.", "In our tests on compounds of Rh, Ir, Pd, Pt or Au with oxygen or a halogen, the gap in r²SCAN+rVV10 was typically 30 to 50% narrower than HSE06's, which may itself be too wide.", "With spin–orbit coupling a gap in r²SCAN+rVV10 is usually too narrow, so it needn't be nearer the real one than the gap without."], "caution": "Some of these results are doubtful; see the notes after them.", "structure": {"cell": {"a": 11.817}, "sites": [["Cs", "8c", 0.25, 0.25, 0.25], ["Tl", "4a", 0, 0, 0], ["Ir", "4b", 0.5, 0.5, 0.5], ["I", "24e", 0.2728, 0, 0]], "relaxed_in": "r²SCAN+rVV10", "starting_structure": "a calculated one from the Alexandria database"}, "values": {"refractive_index_at_long_wavelengths": 2.43, "electronic_permittivity": 5.91, "refractive_index_at_589_nm": 2.92, "abbe_number": null, "onset_of_direct_absorption_at_1_per_μm_eV": 2.3, "onset_above_band_gap_eV": 0.05, "onset_of_direct_absorption_at_10_per_μm_eV": 2.55, "direct_absorption_at_589_nm_per_μm": 0, "efficiency_of_an_ideal_solar_cell_0.5_μm_thick_by_direct_absorption_percent": 16.1}, "ground_state": {"method": "r²SCAN+rVV10", "program": "dft", "energy_above_hull_meV_per_atom": 41, "magnetic_order": "none"}, "notes_on_the_results": {"notes": ["Every transition is moved up by 0.58 eV, which makes the least direct gap 2.27 eV, as in HSE06. The band gap in HSE06 is 2.25 eV, and without phonons nothing is absorbed between the two.", "The transition across r²SCAN+rVV10's least direct gap, at a point near k = (0.52, 0.51, 0), is weak: its Kane energy 2|p|²/m is 0.06 eV, as a mean over polarisations. That is summed over the 2 transitions within about 0.03 eV of the lowest. The first transition at that point whose mean Kane energy is 1 eV or more lies 0.44 eV higher.", "Up to 9 eV, the mean ε₂, smoothed by 0.1 eV, has peaks of 13 at 2.9 eV, 4.4 at 4.9 eV and 5.5 at 7.3 eV.", "The index rises by 0.8878 from 656 to 486 nm, for an Abbe number of 2.2, which doesn't count, since the crystal absorbs at or near those wavelengths.", "Sunlight (AM1.5G) offers 9.8 mA/cm² above the band gap of 2.25 eV, of which a film 500 nm thick on a mirror, with no reflection at its front, absorbs 9.0. With only the radiative loss of a perfect absorber with that gap, a film's efficiency would be 16.1%.", "Spin–orbit coupling, which is left out, narrows the least direct gap by 0.38 eV, and may move the onsets by as much. The absorption at 589 nm could then be much stronger. A solar cell's efficiency could be far from this one."]}, "run_times": {"this_property": ["HSE06 single point with band energies (10 atoms, 3×3×3 k-mesh, bands at 5 k-points): 23 s on 16 vCPUs (Intel Xeon).", "r²SCAN+rVV10 single point with independent-particle optics (10 atoms, 4×4×4 k-mesh, 149 bands, k·p interpolation between the k-points): 52 s on 4 vCPUs (Intel Xeon).", "r²SCAN+rVV10 single point with independent-particle optics (10 atoms, 4×4×4 k-mesh, 1 k-point for the optics, 28 empty bands): 31 s on 4 vCPUs (Intel Xeon).", "Together these used 12 vCPU-minutes."]}}